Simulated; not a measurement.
{"formula": "CaCuF4", "space_group": "Cmc2_1", "property": "relaxed structure and formation energy", "method": {"name": "r²SCAN", "program": "dft", "known_error": "On oxides and halides in our tests, it missed measured formation enthalpies by 0.07 eV per atom and volumes by 1% on average. Its competing phases and elements may have used any of our builds. Put on one zero, their energies agreed within 0.13 meV per atom in nine of ten, but about one magnetic run in fifty ended in another state."}, "notes": ["The hull is built from a list of measured and predicted phases of these elements, in the same method. Most of those were relaxed by a learned potential and then loosely by DFT, which in a few left the potential's cell as it was.", "In our tests the cohesive energies of 22 transition metals missed by 0.4 eV per atom on average, and a compound carries its elements' errors in proportion.", "A label such as F1 counts that element's sites, in the structure's order.", "The formation energy is relative to fcc Ca, fcc Cu and F₂ molecules.", "Its gap is called direct or indirect in the zone of the magnetic cell, which is twice as large as the crystal's primitive cell and folds its bands.", "r²SCAN can choose the wrong magnetic order, or give one to a crystal that really has none."], "caution": "Some of these results are doubtful; see the notes after them.", "values": {"formation_energy_eV_per_atom": -2.967, "energy_above_hull_meV_per_atom": 92, "cohesive_energy_eV_per_atom": 4.55, "band_gap_eV": 1.44, "gap_is_direct": false, "least_direct_gap_eV": 1.46, "density_g_per_cm3": 3.87, "volume_Å3_per_atom": 12.86, "magnetic_order": "antiferromagnetic", "kind_of_order_is_decided_in_this_method": true, "net_moment_μB_per_formula_unit": 0.0, "dimensions_of_bonding": 3, "is_polar": true, "nearest_neighbours_Å": {"Cu–F": 1.89, "Ca–F": 2.29}, "neighbours": {"Ca": "9 F at 2.29 to 3.01 Å [1 more F at 3.33 Å]", "Cu": "6 F (4 at 1.89 to 1.91 and 2 at 2.16 to 2.37 Å) [CuF₆ octahedron, uneven bonds, angles 78 to 98°]", "F1": "2 Cu at 1.91 Å (163° apart) and 1 Ca at 2.47 Å", "F2": "3 Ca (1 at 2.29 and 2 at 2.34 Å) and 1 Cu at 2.37 Å", "F3": "1 Cu at 1.89 Å and 3 Ca (2 at 2.36 and 1 at 3.01 Å)", "F4": "2 Cu at 1.89 and 2.16 Å (135° apart) and 2 Ca at 2.75 Å"}, "shortest_distances_of_other_pairs_Å": {"Ca–Cu": 3.3, "Cu–Cu": 3.74, "Ca–Ca": 3.78}, "lowest_mixture_of_other_formulas": [{"formula": "Ca2CuF6", "space_group": "Cmce", "share_of_atoms": 0.75, "formation_energy_eV_per_atom": -3.451, "structure_is_by_analogy": true}, {"formula": "CuF2", "space_group": "P2_1/c", "share_of_atoms": 0.25, "formation_energy_eV_per_atom": -1.833, "structure_is_from": "the Materials Project"}], "energy_above_that_mixture_meV_per_atom": 79}, "measured": ["Measured on CaCuF4 (I4/mcm): volume 12.43 Å³/atom (diffraction)."], "structure": {"cell": {"a": 3.777, "b": 15.138, "c": 5.396}, "sites": [["Ca", "4a", 0, 0.1691, 0], ["Cu", "4a", 0, 0.4143, 0.0553], ["F", "4a", 0, 0.1004, 0.5858], ["F", "4a", 0, 0.2811, 0.2862], ["F", "4a", 0, 0.3485, 0.7578], ["F", "4a", 0, 0.4566, 0.3843]], "relaxed_in": "r²SCAN", "before_relaxation": {"source": "a calculated one from the Open Quantum Materials Database", "space_group": "Cmc2_1", "cell": {"a": 3.873, "b": 13.783, "c": 5.343}, "sites": [["Ca", "4a", 0, 0.1628, 0], ["Cu", "4a", 0, 0.4087, 0.0616], ["F", "4a", 0, 0.0932, 0.5828], ["F", "4a", 0, 0.2859, 0.2781], ["F", "4a", 0, 0.3331, 0.7503], ["F", "4a", 0, 0.4638, 0.4002]]}}, "notes_on_the_results": {"notes": ["DFT reaches this structure both by itself and after a learned potential has taken the relaxation's first steps. No distortion of lower symmetry was looked for, except any that an order of spins or orbitals brings, so the crystal may be unstable against one.", "Through its 9 F, Ca shares faces with 2 Ca and 2 Cu, edges with 4 Ca and 1 Cu, and corners with 4 Cu. Through its 6 F, Cu shares faces with 2 Ca, an edge with 1 Ca, and corners with 4 Ca and 4 Cu (Cu–F–Cu 135 to 163°).", "The crystal lies 92 meV per atom above another structure of this formula, a measured one (COD 1534090) in space group I4/mcm. That structure has a formation energy of −3.060 eV per atom and 12.5 Å³ per atom, and is listed with 12 atoms in its primitive cell. On its own mesh of k-points, that structure's gap is 2.2 eV in r²SCAN (a full calculation may find another magnetic order, and a gap that differs by about 1 eV).", "Without a U, the gap in r²SCAN of a compound with moments on an open d shell can be several times too narrow."]}, "run_times": {"relaxation_and_ground_state": ["The learned potential PET-MAD, first guess at the structure, which DFT may not use (12 atoms): 12 s on 4 vCPUs (AMD EPYC).", "r²SCAN single point, 9 runs (12 atoms): from 12 s (120 k-points, light settings) to 27 s (240 k-points, spin-polarised, light settings) on 4 vCPUs (Intel Xeon), summing to 2.9 min.", "r²SCAN single point, 13 runs (spin-polarised): from 8 s (12 atoms, 288 k-points) to 24 s (24 atoms, 120 k-points) on 16 vCPUs, summing to 3.0 min.", "r²SCAN relaxation, 4 runs (spin-polarised): from 6 s (12 atoms, 60 k-points, 2 steps) to 21 s (12 atoms, 120 k-points, 7 steps) on 16 vCPUs, summing to 56 s.", "r²SCAN single point with band energies, 2 runs (24 atoms, 120 k-points, spin-polarised): 44 s (bands at 27 k-points) and 53 s (bands at 91 k-points) on 16 vCPUs (Intel Xeon).", "Together these used 1.7 vCPU-hours."]}}